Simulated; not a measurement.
{"formula": "GdSiO3(OH)", "space_group": "P2_1/c", "property": "orbital make-up of the electronic states", "method": {"name": "r²SCAN, with Löwdin's projections of the states", "program": "our DFT code", "known_error": "In our tests on 61 crystals, our DFT code and VASP agreed within 0.05 eV on a centre and 1 point on a share nine times in ten, but another choice of orbitals often changes a share by 10 to 60% of itself, and typically moves a centre by 0.1 eV, or by 0.3 for an early metal's d and 0.7 for a metal's p."}, "notes": ["Our DFT code projects the states on free atoms' orbitals, made orthogonal by Löwdin's method, and our own script averages over energy, so counts and shares are approximate.", "A shell's centre is the mean energy of the middle 80% of its filled states, over all its element's atoms, and its marks are the means around their 10% and 90% points. Its count includes its share of the bonds, so a formally empty shell has one too.", "What a shell has below the lowest energy that is counted, as in the 2s bands of N, O and F, is left out, so its count can be short.", "r²SCAN puts Gd's filled 4f states about 3 eV too high, and its empty ones too low.", "Energies are from the valence-band top, and states are counted down to −12 eV. A shell may have gaps between its marks, so its centre is a mean and needn't be a level. Weight in a distant band can pull a mark far out, and the centre too.", "The shares of the highest filled and the lowest empty state are means over any states that are degenerate with them. Those within 0.3 eV can differ, since a flatter band nearby can outweigh that state.", "The rest of the states lies in shells that aren't named, such as most elements' outer s, or in no orbital, as between the atoms. Most metals' empty p shells aren't projected on, so their neighbours' counts and shares take in part of that weight.", "The d shell of Gd is wide enough to take in part of the neighbours' states, so its weight in the filled states can be too high.", "These states are calculated without spin–orbit coupling, which would split Gd 4f.", "The remaining notes are on the crystal's structure and ground state.", "The gap in r²SCAN is typically 20 to 30% too narrow, by our tests.", "r²SCAN can choose the wrong magnetic order, or give one to a crystal that really has none."], "structure": {"cell": {"a": 7.911, "b": 6.396, "c": 6.938, "beta": 113.55}, "sites": [["Gd", "4e", 0.2175, 0.1345, 0.1126], ["H", "4e", 0.452, 0.6801, 0.8735], ["Si", "4e", 0.2414, 0.6116, 0.1297], ["O", "4e", 0.0872, 0.7072, 0.5508], ["O", "4e", 0.2221, 0.0546, 0.7945], ["O", "4e", 0.2711, 0.0296, 0.4519], ["O", "4e", 0.4436, 0.7425, 0.2492]], "relaxed_in": "r²SCAN", "starting_structure": "a calculated one from the Open Quantum Materials Database"}, "values": {"filled_shells": {"Gd 5d": {"electrons_per_atom": 1.1, "centre_eV": -2.87, "lower_mark_eV": -5.1, "upper_mark_eV": -1.1}, "Gd 4f": {"electrons_per_atom": 7.1, "centre_eV": -2.19, "lower_mark_eV": -2.6, "upper_mark_eV": -1.6}, "H 1s": {"electrons_per_atom": 0.3, "centre_eV": -7.17, "lower_mark_eV": -7.8, "upper_mark_eV": -4.1}, "Si 3p": {"electrons_per_atom": 0.9, "centre_eV": -4.0, "lower_mark_eV": -6.7, "upper_mark_eV": -1.9}, "O 2p": {"electrons_per_atom": 5.0, "centre_eV": -2.57, "lower_mark_eV": -5.8, "upper_mark_eV": -0.7}}, "shares_within_0.3_eV_of_the_valence_band_top_percent": {"O 2p": 94, "Gd 4f": 3, "Gd 5d": 1, "the rest": 2}, "shares_within_0.3_eV_of_the_conduction_band_bottom_percent": {"Gd 4f": 97, "Gd 5d": 1, "O 2p": 1, "the rest": 1}, "shares_of_the_highest_filled_state_percent": {"O 2p": 96, "Gd 4f": 2, "Gd 5d": 1, "the rest": 2}, "shares_of_the_lowest_empty_state_percent": {"Gd 4f": 90, "H 1s": 1, "Gd 5d": 1, "the rest": 7}}, "ground_state": {"method": "r²SCAN", "program": "our DFT code", "energy_above_hull_meV_per_atom": 22, "magnetic_order": "antiferromagnetic"}, "run_times": {"this_property": ["Our DFT code, r²SCAN single point with density of states (28 atoms, 4×4×4 k-mesh, 648-point k-mesh for the density of states, spin-polarised): 8.3 min on 16 vCPUs (Intel Xeon)."]}}